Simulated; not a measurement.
{"formula": "Ni12InSb3", "space_group": "P4/mmm", "property": "orbital make-up of the electronic states", "method": {"name": "r²SCAN, with Löwdin's projections of the states", "program": "our DFT code", "known_error": "In our tests on 61 crystals, our DFT code and VASP agreed within 0.05 eV on a centre and 1 point on a share nine times in ten, but another choice of orbitals often changes a share by 10 to 60% of itself, and typically moves a centre by 0.1 eV, or by 0.3 for an early metal's d and 0.7 for a metal's p."}, "notes": ["Our DFT code projects the states on free atoms' orbitals, made orthogonal by Löwdin's method, and our own script averages over energy, so counts and shares are approximate.", "A shell's centre is the mean energy of the middle 80% of its filled states, over all its element's atoms, and its marks are the means around their 10% and 90% points. Its count includes its share of the bonds, so a formally empty shell has one too.", "Energies are from the Fermi level, and states are counted down to −12 eV, or −17 for In 5s, In 5p, Sb 5s and Sb 5p. A shell may have gaps between its marks, so its centre is a mean and needn't be a level. Weight in a distant band can pull a mark far out, and the centre too.", "Densities of states are of both spins, and are converged to about 5%, except beside narrow peaks and in dips. Those at the Fermi level are averaged over about 0.1 eV, so beside a steep edge they take in its tail.", "The rest of the states lies in shells that aren't named, such as most elements' outer s, or in no orbital, as between the atoms. Most metals' empty p shells aren't projected on, so their neighbours' counts and shares take in part of that weight.", "These states are calculated without spin–orbit coupling, which would split In 5p and Sb 5p."], "structure": {"cell": {"a": 3.694, "c": 14.728}, "sites": [["Ni", "1a", 0, 0, 0], ["Ni", "1b", 0, 0, 0.5], ["Ni", "2g", 0, 0, 0.2535], ["Ni", "4i", 0, 0.5, 0.1273], ["Ni", "4i", 0, 0.5, 0.3755], ["In", "1c", 0.5, 0.5, 0], ["Sb", "1d", 0.5, 0.5, 0.5], ["Sb", "2h", 0.5, 0.5, 0.248]], "relaxed_in": "r²SCAN", "starting_structure": "a calculated one from the Alexandria database"}, "values": {"filled_shells": {"Ni 3d": {"electrons_per_atom": 8.9, "centre_eV": -1.97, "lower_mark_eV": -3.7, "upper_mark_eV": -0.8}, "In 5s": {"electrons_per_atom": 1.3, "centre_eV": -6.81, "lower_mark_eV": -9.1, "upper_mark_eV": -2.5}, "In 5p": {"electrons_per_atom": 2.5, "centre_eV": -4.14, "lower_mark_eV": -7.5, "upper_mark_eV": -1.9}, "Sb 5s": {"electrons_per_atom": 1.6, "centre_eV": -11.09, "lower_mark_eV": -12.8, "upper_mark_eV": -4.5}, "Sb 5p": {"electrons_per_atom": 3.5, "centre_eV": -5.53, "lower_mark_eV": -7.7, "upper_mark_eV": -2.7}}, "states_at_the_fermi_level_per_eV_per_atom": 0.53, "mean_states_per_eV_per_atom_in_ranges_from_the_fermi_level": {"−1.5 to 0 eV": 1.86, "−0.3 to 0 eV": 0.49, "0 to 0.3 eV": 0.76, "0 to 1.5 eV": 0.47}, "shares_at_the_fermi_level_percent": {"Ni 3d": 80, "Sb 5p": 13, "In 5p": 1, "the rest": 4}, "states_at_the_fermi_level_per_eV_per_atom_of_its_element": {"Ni 3d": 0.56, "In 5s": 0.011, "In 5p": 0.12, "Sb 5s": 0.012, "Sb 5p": 0.38}}, "ground_state": {"method": "r²SCAN", "program": "our DFT code", "energy_above_hull_meV_per_atom": 34, "magnetic_order": "none"}, "notes_on_the_results": {"notes": ["Within 1.5 eV of the Fermi level the density of states, per eV and atom and averaged over about 0.1 eV, is highest (3.69) at −1.45 eV. It stays above half of that from −1.73 to −0.83 eV, which reaches beyond those 1.5 eV. Within 1.5 eV of the Fermi level it is lowest (0.29) at +1.40 eV."]}, "run_times": {"this_property": ["Our DFT code, r²SCAN single point with density of states (16 atoms, 300 k-points, 1,620-point k-mesh for the density of states): 53 s on 16 vCPUs (Intel Xeon)."]}}